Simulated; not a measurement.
{"formula": "Ca2HfO4", "space_group": "Pbam", "property": "lattice thermal conductivity", "of": {"temperature_K": 300}, "method": {"name": "the phonons' Boltzmann equation with three-phonon, four-phonon and isotope scattering, and wave-like tunnelling between branches, on forces from r²SCAN", "program": "The DFT code, phono3py 4.13 and FourPhonon 1.3, with our own scripts for the force constants", "known_error": "In our test of r²SCAN near 300 K on 44 crystals that are bonded in three dimensions, it lay typically 13% above single crystals' measured values and 50% above polycrystals', and one in ten was off by a factor of 2."}, "notes": ["The crystal is taken as perfectly ordered, and any mixing of its elements on one kind of site, as in a solid solution, would usually lower the conductivity, and greatly if their masses differ widely.", "The conductivity is a mean over directions, for the perfect lattice as it is at 0 K, whether or not that survives to this temperature.", "The force constants were fitted to the forces in 100 randomly displaced supercells, with Born charges found by perturbation theory with r²SCAN.", "The strongest bonds set the cubic forces' share, which says little of a loosely held atom.", "The carriers' medians are weighted by the heat that each mode carries, and that of the free path needn't be the product of the other two. These medians follow whichever modes still carry the heat, so more scattering can raise them.", "The carriers' speed along a direction is only its part that way, and the figures that name no direction are of the mean.", "Branches are counted from the lowest at each wavevector.", "The phonons' mesh has 675 wavevectors, and a listed mode's share of the heat is that of all its equivalent wavevectors together. The modes nearest Γ also stand for the longer waves that the mesh misses, so their shares, and those of the lowest frequencies, depend on the mesh.", "Tunnelling between branches is in the conductivity, and is left out of the shares of the heat and of the medians.", "The grains' walls are taken to scatter every phonon. The values by axis within one grain have the bulk crystal's tunnelling.", "Wavevectors q are in the reciprocal axes of the conventional cell.", "The values leave out spin–orbit coupling.", "The remaining notes are on the crystal's structure and ground state.", "The gap in r²SCAN is typically 20 to 30% too narrow, by our tests."], "caution": "The crystal's structure or ground state is in some doubt; see the notes after the results.", "structure": {"cell": {"a": 5.709, "b": 9.847, "c": 3.263}, "sites": [["Ca", "4g", 0.0668, 0.3195, 0], ["Hf", "2b", 0, 0, 0.5], ["O", "4g", 0.2278, 0.0444, 0], ["O", "4h", 0.1378, 0.8065, 0.5]], "relaxed_in": "r²SCAN", "starting_structure": "a calculated one from the Materials Project"}, "values": {"conductivity_W_per_m_K": 9.2, "conductivity_by_axis_W_per_m_K": {"a": 6.7, "b": 6.1, "c": 15}, "isotopically_pure_conductivity_W_per_m_K": 9.3, "conductivity_in_100_nm_grains_W_per_m_K": 6.2, "conductivity_by_axis_within_one_100_nm_grain_W_per_m_K": {"a": 4.2, "b": 3.9, "c": 10}, "frequency_below_which_heat_is_carried_in_100_nm_grains_cm-1": {"50%": 114, "90%": 294}, "percent_of_heat_by_the_lowest_three_branches_in_100_nm_grains": 40, "lattice_thermal_diffusivity_mm2_per_s": 3.6, "isochoric_heat_capacity_MJ_per_m3_K": 2.53, "heat_carriers": {"median_free_path_nm": 26, "median_speed_km_per_s": 3.2, "median_lifetime_ps": 8.6, "percent_of_heat_capacity_that_carries_half_the_heat": 1.3}, "heat_carriers_along_the_best_direction": {"median_speed_km_per_s": 3.0, "median_lifetime_ps": 6.2, "percent_of_heat_capacity_that_carries_half_the_heat": 1.6}, "heat_carriers_along_the_worst_direction": {"median_speed_km_per_s": 2.3, "median_lifetime_ps": 14, "percent_of_heat_capacity_that_carries_half_the_heat": 0.32}, "frequency_below_which_heat_is_carried_cm-1": {"50%": 77, "90%": 246}, "percent_of_heat_by_frequency_cm-1": {"0 to 50": 30, "50 to 100": 30, "100 to 150": 14, "150 to 200": 9, "200 to 250": 8, "250 to 300": 3, "300 to 350": 2, "over 350": 4}, "percent_of_heat_by_branch": {"1": 15, "2": 22, "3": 19, "4": 7, "5": 6, "6": 3, "7 to 42": 28}, "modes_that_carry_the_most_heat": [{"branch": 3, "at": "q = (0, 0, 1/15)", "equivalent_wavevectors": 2, "frequency_cm-1": 49, "speed_km_per_s": 7.0, "lifetime_ps": 52, "percent_of_heat": 3.7}, {"branch": 2, "at": "q = (1/9, 0, 1/15)", "equivalent_wavevectors": 4, "frequency_cm-1": 40, "speed_km_per_s": 4.1, "lifetime_ps": 69, "percent_of_heat": 2.9}, {"branch": 3, "at": "q = (1/9, 0, 0)", "equivalent_wavevectors": 2, "frequency_cm-1": 43, "speed_km_per_s": 6.4, "lifetime_ps": 48, "percent_of_heat": 2.7}, {"branch": 2, "at": "q = (0, 0, 1/15)", "equivalent_wavevectors": 2, "frequency_cm-1": 28, "speed_km_per_s": 4.0, "lifetime_ps": 100, "percent_of_heat": 2.4}, {"branch": 2, "at": "q = (0, 1/5, 0)", "equivalent_wavevectors": 2, "frequency_cm-1": 27, "speed_km_per_s": 3.7, "lifetime_ps": 110, "percent_of_heat": 2.1}, {"branch": 3, "at": "q = (0, 1/5, 1/15)", "equivalent_wavevectors": 4, "frequency_cm-1": 63, "speed_km_per_s": 6.3, "lifetime_ps": 22, "percent_of_heat": 2.1}, {"branch": 2, "at": "q = (1/9, 1/5, 1/15)", "equivalent_wavevectors": 8, "frequency_cm-1": 47, "speed_km_per_s": 3.9, "lifetime_ps": 32, "percent_of_heat": 2.1}, {"branch": 2, "at": "q = (0, 1/5, 1/15)", "equivalent_wavevectors": 4, "frequency_cm-1": 34, "speed_km_per_s": 3.4, "lifetime_ps": 65, "percent_of_heat": 1.8}], "heat_capacity_weighted_anharmonic_linewidth_percent_of_frequency": 1.9, "cubic_forces_at_classical_thermal_displacements_percent_of_harmonic": 16, "four_phonon_percent_of_heat_carrying_phonons_scattering": 6, "tunnelling_percent_of_conductivity": 4}, "ground_state": {"method": "r²SCAN", "program": "dft", "energy_above_hull_meV_per_atom": 3, "magnetic_order": "none"}, "notes_on_the_results": {"notes": ["The conductivity would be 6% higher without four-phonon scattering, and 1% lower in the relaxation-time approximation.", "Our own correction for the longest sound waves, which phono3py's mesh samples poorly, gives 12% of the conductivity.", "Tunnelling isn't calculated again for the mean values without four-phonon scattering, with one isotope of each element and in grains, but is held at 0.39 W/(m K).", "By the fitted force constants, the lowest optical mode at Γ is 77 cm⁻¹, moving the atoms mostly along c, with 96% of its kinetic energy on Hf; and the lowest mode of the waves that double the cell, at q = (0, 1/2, 0), is 58 cm⁻¹, moving the atoms mostly along c, with 76% of its kinetic energy on Hf, 13% on Ca and 11% on O.", "A separate calculation of its harmonic spectrum, by frozen waves, found no imaginary mode at its own wavevectors.", "The remaining notes are on the crystal's structure and ground state.", "Learned potentials relaxed some other structures of this formula and put them higher, and DFT didn't calculate them, so one may still be lower."]}, "run_times": {"this_property": ["Drawing of randomly displaced supercells: 1 s on 4 vCPUs (AMD EPYC).", "r²SCAN single point, 30 runs: from 14 s (70 atoms, 2 k-points) to 32 s (42 atoms, 12 k-points) on 4 vCPUs (AMD EPYC), summing to 10 min.", "r²SCAN single point, 74 runs: from 9 s (70 atoms, 4 k-points) to 31 s (70 atoms, 2×2×2 k-mesh) on 16 vCPUs, summing to 19 min.", "r²SCAN DFPT permittivity and Born charges with their ground state (14 atoms, 60 k-points, further k-points of its own for the field's response): 16 s on 16 vCPUs (AMD EPYC).", "phono3py and FourPhonon, phonon Boltzmann transport with three-phonon scattering and randomly sampled four-phonon processes, after a fit of force constants to given forces (14 atoms, 675 three-phonon q-points): 6.4 min on 16 vCPUs (Intel Xeon).", "Together these used 7.4 vCPU-hours."]}}